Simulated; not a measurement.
{"formula": "Cu2ZnSnS4", "space_group": "I-42m", "property": "quasiparticle band gap", "method": {"name": "G₀W₀ from r²SCAN with the DFT code's correction for the incomplete basis, without phonons or spin–orbit coupling, but for the values that name the coupling", "program": "The DFT code, with the basis correction from", "known_error": "In our tests on 40 compounds of Cu, G₀W₀ from r²SCAN with the basis correction and the self-energy's diagonal alone missed 26 measured band gaps by 0.3 eV on average (by 14% in the median) and by 0.8 at worst, and was too wide in 6 and too narrow in 20. It lay from 0.19 eV below to 0.78 eV above the 14 measured optical gaps, which excitons can lower, and differed from them by 7% in the median. Spin–orbit coupling was included in those tests."}, "notes": ["For the gap with spin–orbit coupling, each band edge is moved as the coupling moves it in r²SCAN."], "structure": {"cell": {"a": 5.404, "c": 10.855}, "sites": [["Cu", "4d", 0, 0.5, 0.25], ["Zn", "2a", 0, 0, 0], ["Sn", "2b", 0, 0, 0.5], ["S", "8i", 0.2424, 0.2424, 0.1328]], "relaxed_in": "r²SCAN", "starting_structure": "a calculated one from the Materials Project"}, "values": {"band_gap_eV": 0.99, "gap_type": "direct", "valence_top_at": "Γ", "conduction_bottom_at": "Γ", "least_direct_gap_eV": 0.99, "numerical_error_eV": 0.26, "quasiparticle_weight_at_valence_top": 0.65, "quasiparticle_weight_at_conduction_bottom": 0.71, "gap_between_the_same_states_in_r²SCAN_eV": 0.33, "gap_between_the_same_states_with_bare_exchange_eV": 8.9, "band_gap_with_spin_orbit_eV": 0.97, "least_direct_gap_with_spin_orbit_eV": 0.97}, "ground_state": {"method": "r²SCAN", "program": "dft", "energy_above_hull_meV_per_atom": 5, "band_gap_eV": 0.33, "band_gap_with_spin_orbit_eV": 0.32, "magnetic_order": "none"}, "notes_on_the_results": {"notes": ["On 75 k-points, with the screening and the empty bands cut off at 100 eV, G₀W₀'s gap is an unconverged 0.56 eV between the final edge states. Extrapolating the mesh, from 32 and 75 points, changes that by +0.07 eV. The DFT code's own correction for the incomplete basis, taken from two further runs on that finer mesh, one without it and one with it and with the program's own choice of bands and screening cutoff, changes it by +0.36 eV. The numerical error is about ±0.26 eV, mostly from the basis. The basis's share of that error isn't measured for this crystal, but is taken as 40% of the correction, and at least 0.25 eV.", "The compact d levels of Cu and Zn converge very slowly with the basis in GW, so where they form a band edge, the gap rests on the DFT code's correction for that basis, and may be off by a few tenths of an eV. Its accuracy isn't established for Zn, where the error may be larger.", "Spin–orbit coupling changes r²SCAN's gap by under 0.02 eV.", "With the coupling, r²SCAN's least direct gap is 0.32 eV. Its bands are taken not to be inverted, since the states on the gap's two sides don't exchange their weights on the elements.", "As is usual, this G₀W₀ takes only the self-energy's diagonal, and linearises the quasiparticle equation. The weights Z are from the runs without the basis correction.", "The DFT code gives the quasiparticle levels and their correction for the basis, and our own scripts extrapolate them in k-points and interpolate them onto a denser mesh of k-points."]}, "run_times": {"this_property": ["G₀W₀@r²SCAN quasiparticle energies with their ground state (8 atoms, 32 k-points, 404 bands, 100 eV screening cutoff): 23 s on 4 vCPUs (AMD EPYC).", "G₀W₀@r²SCAN quasiparticle energies with their ground state (8 atoms, 75 k-points, 404 bands, 100 eV screening cutoff): 18 s on 16 vCPUs (AMD EPYC).", "r²SCAN single point with band energies, 2 runs (8 atoms): 8 s (147 k-points, bands at 11 k-points) and 8 s (5×5×5 k-mesh, bands at 8 k-points) on 4 vCPUs (AMD EPYC).", "G₀W₀@r²SCAN quasiparticle energies without the basis correction, with their ground state (8 atoms, 75 k-points, 404 bands, 100 eV screening cutoff): 50 s on 4 vCPUs (Intel Xeon).", "G₀W₀@r²SCAN quasiparticle energies with the basis correction, with their ground state (8 atoms, 75 k-points, 255 bands, 100 eV screening cutoff): 44 s on 4 vCPUs (Intel Xeon).", "r²SCAN+SOC single point with band energies (8 atoms, 5×5×5 k-mesh, with a search for the band edges over many further k-points): 8 s on 16 vCPUs (AMD EPYC).", "r²SCAN+SOC single point with band energies (8 atoms, 5×5×5 k-mesh, bands at 8 k-points): 28 s on 4 vCPUs (AMD EPYC).", "Together these used 18 vCPU-minutes."]}}